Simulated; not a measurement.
{"formula": "C22H20B2F8N4", "space_group": "P-1", "property": "refractive index and optical absorption", "method": {"name": "r²SCAN+rVV10 by independent particles, moved to HSE06's gap, without excitons, local fields, phonons or spin–orbit coupling", "program": "dft", "known_error": "In our tests on three crystals of molecules or rare-gas atoms the refractive index was 6 to 9% too high, partly because their relaxed cells are denser than the measured ones."}, "notes": ["Local fields, which are strong in a molecule or a molecular ion, would lower the index most along its bonds, and can halve the birefringence.", "The onsets rest on HSE06's gap, which is too narrow in such crystals, and leave out excitons, which lower a real edge and so take back much of that error, or reverse it. In our two tests, that gap lay 0.3 and 0.4 eV above the measured edge of absorption.", "Coordinates of k are in the reciprocal axes of the conventional cell.", "The remaining notes are on the crystal's structure and ground state.", "In a crystal of molecules, the gap in r²SCAN+rVV10 was typically 35 to 45% narrower than by G₀W₀ in our tests."], "structure": {"cell": {"a": 5.254, "b": 9.194, "c": 11.123, "alpha": 91.26, "beta": 93.42, "gamma": 105.51}, "sites": [["C", "2i", 0.0161, 0.4324, 0.1937], ["C", "2i", 0.0624, 0.2907, 0.2003], ["C", "2i", 0.1802, 0.5512, 0.8901], ["C", "2i", 0.2625, 0.2596, 0.2864], ["C", "2i", 0.2515, 0.811, 0.9539], ["C", "2i", 0.3155, 0.6734, 0.9649], ["C", "2i", 0.3532, 0.8288, 0.5749], ["C", "2i", 0.3634, 0.6792, 0.5701], ["C", "2i", 0.3882, 0.9469, 0.0323], ["C", "2i", 0.4451, 0.3658, 0.3604], ["C", "2i", 0.4568, 0.0681, 0.353], ["H", "2i", 0.1253, 0.5274, 0.2515], ["H", "2i", 0.1306, 0.0372, 0.2359], ["H", "2i", 0.1996, 0.8651, 0.525], ["H", "2i", 0.221, 0.4421, 0.8967], ["H", "2i", 0.2162, 0.5968, 0.514], ["H", "2i", 0.2416, 1.007, 0.0531], ["H", "2i", 0.4461, 0.4834, 0.3591], ["H", "2i", 0.446, 0.9492, 0.3438], ["H", "2i", 0.4644, 0.6643, 0.0339], ["H", "2i", 0.47, 0.9117, 0.1159], ["B", "2i", 0.1856, 0.2287, 0.6793], ["N", "2i", 0.0684, 0.8282, 0.8714], ["N", "2i", 0.2732, 0.1147, 0.2882], ["F", "2i", 0.036, 0.1852, 0.7801], ["F", "2i", 0.1064, 0.3448, 0.6219], ["F", "2i", 0.142, 0.104, 0.5986], ["F", "2i", 0.4551, 0.2782, 0.7176]], "relaxed_in": "r²SCAN+rVV10", "starting_structure": "a measured one from the Crystallography Open Database"}, "values": {"refractive_index_at_long_wavelengths": 1.76, "electronic_permittivity": 3.1, "refractive_index_at_589_nm": 1.83, "refractive_index_at_589_nm_by_polarisation": {"at 41° from c": 1.48, "at 26° from b": 1.86, "at 41° from a": 2.11}, "birefringence_at_long_wavelengths": 0.506, "birefringence_at_589_nm": 0.628, "abbe_number": 13, "onset_of_direct_absorption_at_1_per_μm_eV": 3.57, "onset_above_band_gap_eV": 0.07, "onset_of_direct_absorption_at_10_per_μm_eV": 3.59, "direct_absorption_at_589_nm_per_μm": 0, "efficiency_of_an_ideal_solar_cell_0.5_μm_thick_by_direct_absorption_percent": 1.0}, "ground_state": {"method": "r²SCAN+rVV10", "program": "dft", "energy_above_hull_meV_per_atom": 171, "magnetic_order": "none"}, "notes_on_the_results": {"notes": ["Every transition is moved up by 0.67 eV, which makes the least direct gap 3.57 eV, as in HSE06. The band gap in HSE06 is 3.50 eV, and without phonons nothing is absorbed between the two.", "The transition across r²SCAN+rVV10's least direct gap, at a point near k = (−0.42, 0.31, 0.15), is allowed: its Kane energy 2|p|²/m is 1.66 eV, as a mean over polarisations.", "Some polarisation reaches 1 per μm at 3.57 eV, and at 3.98 eV all of them do, a spread of 0.41 eV. The first polarisation lies at 42° from a and the last at 44° from b, 86° apart.", "Up to 11 eV, the mean ε₂, smoothed by 0.1 eV, has 5 peaks, of which the lowest in energy and the most prominent are 3.3 at 3.8 eV, 2.4 at 5.3 eV, 3.4 at 5.8 eV and 2.3 at 6.6 eV.", "The remaining notes are on the crystal's structure and ground state.", "Its volume ends 6% smaller than in the measured structure from which it began. The calculation leaves out thermal and zero-point expansion."]}, "run_times": {"this_property": ["HSE06 single point with band energies (56 atoms, 20 k-points, bands at 10 k-points): 46 s on 32 vCPUs (Intel Xeon).", "r²SCAN+rVV10 single point with independent-particle optics (56 atoms, 40 k-points, 20-point k-mesh for the optics, 225 bands, k·p interpolation between the k-points): 36 s on 16 vCPUs (AMD EPYC).", "r²SCAN+rVV10 single point with independent-particle optics (56 atoms, 40 k-points, 1 k-point for the optics, 77 empty bands): 36 s on 16 vCPUs (AMD EPYC).", "Together these used 44 vCPU-minutes."]}}